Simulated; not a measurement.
{"property": "charge levels of a point defect", "host": "bixbyite In₂O₃", "formula": "In2O3", "space_group": "Ia-3", "defect": "F on a site of O", "symbol": "F_O", "method": "The defects' values and the gaps are calculated by DFT, and not measured. The main ones are the hybrid HSE06's, with PBE0's and r²SCAN's beside them where those were obtained. The program is the DFT code, a plane-wave PAW code, at 420 eV, with one mean-value k-point in each supercell. In every functional the cell is held at r²SCAN's lattice, and the host's sites and the distances between them are r²SCAN's. At each charge r²SCAN relaxed many starts in the small cell (sites, bonds made or broken, spins and random moves), and the best of those in the main cell. HSE06 then relaxed the best few at the charges that might be stable, with further starts where a carrier might settle on one atom. PBE0, whose gap is wider, relaxed HSE06's lowest states again. Charged cells have Kumagai and Oba's correction (Phys. Rev. B 89, 195205), by our own code, with the static permittivity. Band edges are the perfect crystal's in the same functional, a hybrid's from a coarse mesh plus r²SCAN's change to a fine one, and they aren't shifted to the measured gap. As a check of the size, r²SCAN's lowest structures were relaxed again in the large cell. There is no spin–orbit coupling, dispersion term or vibrational energy. Each run's spin is collinear and fixed. Open shells with no net spin were tried only on dangling bonds in a covalent crystal, or where some moments had turned over by themselves. Holes on separate anions were mostly tried only with parallel spins, so their net spin is undecided.", "known_error": "Against 60 measured levels of pairs, most of them in Si and none a deep one in an oxide, this method's HSE06 missed by 0.09 eV on average and by at most 0.42, so close levels or spins may be in the wrong order, and 14 of the 60 came out metastable or at or beyond a band's edge. Against 18 measured binding energies HSE06 missed by 0.21 eV on average and by at most 0.74, nearly always binding too strongly. Other functionals' values weren't checked against measurements. Levels in wide-gap oxides and nitrides are probably less sure, since they move with the share of exact exchange. The large cell moved about 95% of r²SCAN's levels and bindings by 0.09 eV or less, though it tends to move a layered host's further. Searching 61 defects again, with three times the random moves, found a lower state in HSE06 for 5 of them, by 0.2 to 0.5 eV, and at 7 of 183 stable charges.", "definitions": "Each charge has the lowest sites, shape and spin that were found for it, so a level may join states on unlike sites. Levels are thermodynamic. Stable charges, structures and unlabelled values are HSE06's. A level at or just beyond an edge is of a localised state, and may lie inside the real gap, above all where HSE06's is too narrow. Another functional's values are for the same charges, from its own valence band, and may lie outside its own gap. They're left out where no such state was obtained in it, or its lowest isn't counted. A state isn't counted if a carrier has over 30% of its weight spread on the far half of the atoms, so shallow, hydrogen-like levels are missing, and such a donor or acceptor shows as charged across the gap. Nor is one in which the host breaks down at an extreme charge, by joining its anions with more holes than the parts bring or by further atoms leaving their sites, though most that have a milder charge's shape do count, as do most pairs with v_O at +2. Such states weren't searched in full. A state's energy is its cell's less the perfect cell's, with its electrons exchanged at the valence band's top and no reservoir for its atoms. Its nearest atoms are in Å from its middle. An atom's moment is the spin in its share of the cell, which can be a neighbour's dangling bond's. A small v is a vacancy.", "band_gap_eV": {"HSE06": 2.6, "PBE0": 3.3, "r2SCAN": 1.66}, "stable_charges_in_HSE06": [1], "charge_transition_levels": [], "states": [{"method": "HSE06", "charge": 1, "stable_for_fermi_levels_eV": [0.0, 2.6], "net_spin_μB": 0, "structure": "One F lies on a 4-fold site of O, with 4 In at 2.23 to 2.43 Å and 5 O at 2.75 to 2.84 Å.", "energy_eV": {"HSE06": -244.247}, "of_which_Kumagai_Oba_correction_eV": 0.142, "nearest_atoms": ["F 0.00 0.00 0.00", "In 1.11 1.68 -0.95", "In -1.59 -1.39 -0.91", "In 0.74 -1.41 1.76", "In -1.56 1.28 1.36", "O -0.14 2.70 0.53", "O -0.53 -2.66 0.48", "O -0.50 0.09 2.75", "O 2.13 0.07 -1.84", "O -2.77 -0.32 0.53"]}], "search": {"charges_tried": [-1, 0, 1], "r2SCAN_relaxations_in_the_small_cell": 124, "r2SCAN_relaxations_in_the_main_cell": 3, "HSE06_relaxations": 1}, "host_crystal": {"lattice": "relaxed in r²SCAN", "primitive_cell_Å": ["5.0785 5.0785 5.0785", "5.0785 -5.0785 -5.0785", "-5.0785 5.0785 -5.0785"], "atoms_Å": ["In 0.0000 0.0000 0.0000", "In 0.0000 5.0785 0.0000", "In 0.0000 0.0000 -5.0785", "In 5.0785 0.0000 0.0000", "In -2.1945 5.0785 -2.5393", "In 7.2731 0.0000 -2.5393", "In 2.1945 0.0000 -2.5393", "In 2.8840 5.0785 -2.5393", "In 2.5393 2.8840 0.0000", "In 2.5393 2.1945 -5.0785", "In 7.6178 2.1945 0.0000", "In -2.5393 2.8840 -5.0785", "In 0.0000 2.5393 -7.2731", "In 5.0785 2.5393 2.1945", "In 5.0785 2.5393 -2.8840", "In 0.0000 2.5393 -2.1945", "O 0.9685 1.4232 -3.7361", "O 4.1100 3.6553 -1.3424", "O -0.9685 3.6553 -3.7361", "O 6.0471 1.4232 -1.3424", "O 0.9685 8.7339 -1.3424", "O 4.1100 -3.6553 -3.7361", "O -0.9685 6.5017 -1.3424", "O 6.0471 -1.4232 -3.7361", "O 1.3424 6.0471 -3.6553", "O 3.7361 -0.9685 -1.4232", "O 1.3424 4.1100 -1.4232", "O 3.7361 0.9685 -3.6553", "O 3.7361 6.0471 3.6553", "O 1.3424 -0.9685 -8.7339", "O 3.7361 4.1100 1.4232", "O 1.3424 0.9685 -6.5017", "O 1.4232 6.4210 0.9685", "O 3.6553 -1.3424 -6.0471", "O 3.6553 6.4210 -0.9685", "O 1.4232 -1.3424 -4.1100", "O 3.6553 3.7361 -4.1100", "O 1.4232 1.3424 -0.9685", "O 1.4232 3.7361 -6.0471", "O 3.6553 1.3424 0.9685"], "static_permittivity_in_r2SCAN_xx_yy_zz": [10.5, 10.5, 10.5], "supercells": {"small": {"atoms": 80, "nearest_image_Å": 10.2}, "main": {"atoms": 160, "nearest_image_Å": 14.4, "matrix": [[-1, 1, 0], [-1, -1, -2], [-1, -2, -1]], "k_point": [-0.02, 0.52, -0.25]}, "large": {"atoms": 320, "nearest_image_Å": 17.6}}}, "notes_on_the_results": {"notes_with_values_in_HSE06_unless_they_name_another_method": ["In HSE06 the host traps a hole by itself, 0.11 eV from the band's edge, so a further one that a defect holds no more than 0.05 eV deeper isn't counted."]}, "run_times": ["search of many r²SCAN relaxations, four at a time, in the small cell, 3 runs (80 atoms): 408 to 1,029 s each on 16 vCPUs (AMD EPYC).", "r²SCAN relaxation, in the main cell, 4 runs: 56 to 124 s each on 8 vCPUs (AMD EPYC).", "HSE06 band edges, in the primitive cell (40 atoms): 15 s on 32 vCPUs (AMD EPYC).", "r²SCAN band edges, in the primitive cell, 2 runs (40 atoms): 7 to 12 s each on 32 vCPUs (AMD EPYC).", "HSE06 relaxation, in the main cell, 2 runs: 6 to 7 s each on one H100.", "r²SCAN relaxation, in the large cell: 54 s on 32 vCPUs (AMD EPYC).", "r²SCAN relaxation, in the large cell: 6 s on one H100.", "PBE0 relaxation, in the main cell, 2 runs: 7 s each on one H100.", "PBE0 band edges, in the primitive cell (40 atoms): 12 s on 32 vCPUs (AMD EPYC)."]}